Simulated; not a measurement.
{"material": "Rh(111) on Si₃N₄(10−10) (β-silicon nitride structure)", "family": "metal films on covalent crystals", "design": {"metal": "Rh(111)", "substrate": "Si3N4(10-10)"}, "interface": "Rh(111) on Si₃N₄(10−10) (β-silicon nitride structure)", "metal_structure": "fcc", "model": "A clean film on a clean face, at 0 K. It is strained to a common cell with at least six of its atoms to a layer, and never to a smaller one or a multiple of that, even where the two lattices match, so it usually meets the face at many different sites. The work of adhesion is the work to part them, or twice the metal's surface energy if that is less. The contact angle follows from it by the Young–Dupré equation.", "method": "r²SCAN+rVV10 with PAW at 450 eV, in the DFT code. The learned potential PET-MAD searched for the face's reconstruction and the film's placing, and DFT relaxed the lowest that it found, with the ceramic's lower half held and the film's outer layers rigid. There is no dipole correction. Each material's crystal and surface energy, and an insulator's band edges, were calculated once beforehand, and aren't among this design's timed runs.", "check_against_measurements": {"summary": "This method failed its check. The work of adhesion was compared with published wetting, mostly read at second hand. Nearly all is of liquid drops, whose works were divided by 0.78, the median ratio of the liquids' measured tensions to the calculated surface energies. On 27 pairs, changes were 0.65 J/m² off, where 0.45 was allowed and predicting none gives 0.61, and the values were 0.7 J/m² too high on average, perhaps because the measured faces were oxidised. Changes of metal on one crystal were 0.44 off, against 0.70, and changes of crystal 0.92, against 0.36. The angle was not scored, and the height and the barrier are unchecked. Only six of the listed crystals were compared, and no film of Sb, Bi or a compound.", "properties": {}}, "work_of_adhesion_J_per_m2": 2.67, "work_to_part_J_per_m2": 2.67, "work_to_part_before_sides_relax_J_per_m2": 3.99, "work_to_part_by_PET_MAD_J_per_m2": 2.22, "given_back_as_sides_relax_J_per_m2": {"film": 0.3, "ceramic": 1.02}, "contact_angle_degrees": 90, "metal_surface_energy_J_per_m2": 2.67, "ceramic_surface_energy_mean_of_both_faces_J_per_m2": 2.86, "first_layer_above_highest_ceramic_atom_angstrom": 1.87, "first_layer_to_nearest_ceramic_atom": {"Rh–Si": {"least_angstrom": 2.23, "mean_angstrom": 2.77, "film_atoms": 14, "film_atoms_near_the_least": 6, "near_means_within_angstrom": 0.35}, "Rh–N": {"least_angstrom": 2.09, "mean_angstrom": 2.59, "film_atoms": 14, "film_atoms_near_the_least": 5, "near_means_within_angstrom": 0.35}}, "in_the_top_angstrom_of_a_cell_of_the_bare_face": "3 N and 3 Si", "area_angstrom2": 88.2, "film_principal_strains": [0.0312, -0.0166], "angle_as_laid_between_film_shortest_in_plane_bond_and_face_shortest_repeat_degrees": 23.6, "k_mesh": [3, 3, 1], "electron_barrier_with_HSE06_edges_eV": 3.76, "ceramic_HSE06_gap_on_its_mesh_eV": 5.77, "barrier_range_over_the_middle_atoms_eV": 0.94, "barrier_definition": "The bulk's HSE06 conduction edge, lined up on the electrostatic potential at the slab's middle atoms, less the slab's r²SCAN+rVV10 Fermi level. The range is the span of those atoms' line-ups. That span is between single sites of a thin, relaxed slab, and isn't the mean's error. In 173 test designs the innermost atoms alone moved the mean by at most about 0.25 eV.", "bulk_HSE06_and_r2SCAN_edges_seconds_on_16_CPUs": 40, "structure_relaxed_by_PET_MAD": {"cell_angstrom": [[-7.595, 5.808, 0.0], [-7.595, -5.808, 0.0], [0.0, 0.0, 30.933]], "elements": ["Si", "Si", "Si", "Si", "N", "N", "N", "N", "N", "N", "N", "N", "N", "N", "N", "N", "Si", "Si", "Si", "Si", "Si", "Si", "Si", "Si", "N", "N", "N", "N", "N", "N", "N", "N", "Si", "Si", "Si", "Si", "Si", "Si", "Si", "Si", "N", "N", "N", "N", "N", "N", "N", "N", "N", "N", "N", "N", "Si", "Si", "Si", "Si", "Si", "Si", "Si", "Si", "N", "N", "N", "N", "N", "N", "N", "N", "N", "N", "N", "N", "Si", "Si", "Si", "Si", "Si", "Si", "Si", "Si", "N", "N", "N", "N", "N", "N", "N", "N", "Si", "Si", "Si", "Si", "Si", "Si", "Si", "Si", "N", "N", "N", "N", "N", "N", "N", "N", "N", "N", "N", "N", "Si", "Si", "Si", "Si", "Rh", "Rh", "Rh", "Rh", "Rh", "Rh", "Rh", "Rh", "Rh", "Rh", "Rh", "Rh", "Rh", "Rh", "Rh", "Rh", "Rh", "Rh", "Rh", "Rh", "Rh", "Rh", "Rh", "Rh", "Rh", "Rh", "Rh", "Rh", "Rh", "Rh", "Rh", "Rh", "Rh", "Rh", "Rh", "Rh", "Rh", "Rh", "Rh", "Rh", "Rh", "Rh", "Rh", "Rh", "Rh", "Rh", "Rh", "Rh", "Rh", "Rh", "Rh", "Rh", "Rh", "Rh", "Rh", "Rh"], "positions_angstrom": [[-6.897, 3.63, 6.013], [-6.897, 0.726, 6.013], [-6.897, -5.082, 6.013], [-6.897, -2.178, 6.013], [-10.948, -0.727, 5.623], [-3.353, 2.177, 5.623], [-10.948, 2.177, 5.623], [-3.353, -0.727, 5.623], [-13.818, -0.726, 5.5], [-6.223, 2.178, 5.5], [-6.223, -3.63, 5.5], [-6.223, -0.726, 5.5], [-8.542, -2.178, 6.26], [-8.542, -5.082, 6.26], [-8.542, 0.726, 6.26], [-8.542, 3.63, 6.26], [-9.547, -0.726, 6.452], [-9.547, -3.63, 6.452], [-9.547, 2.178, 6.452], [-1.952, -0.726, 6.452], [-12.309, -0.726, 6.474], [-4.714, 2.178, 6.474], [-12.309, 2.178, 6.474], [-4.714, -0.726, 6.474], [-5.263, 3.63, 7.446], [-5.263, 0.726, 7.446], [-12.858, 0.726, 7.446], [-5.263, -2.178, 7.446], [-9.944, -0.726, 8.165], [-9.944, -3.63, 8.165], [-9.944, 2.178, 8.165], [-2.349, -0.726, 8.165], [-10.021, -2.178, 9.063], [-2.426, 0.726, 9.063], [-10.021, 0.726, 9.063], [-10.021, 3.63, 9.063], [-5.419, 3.63, 9.233], [-5.419, 0.726, 9.233], [-13.014, 0.726, 9.233], [-5.419, -2.178, 9.233], [-13.874, -0.726, 9.655], [-6.279, 2.178, 9.655], [-6.279, -3.63, 9.655], [-6.279, -0.726, 9.655], [-8.632, -2.178, 10.09], [-1.037, 0.726, 10.09], [-8.632, 0.726, 10.09], [-8.632, 3.63, 10.09], [-11.47, -2.178, 10.01], [-3.875, 0.726, 10.01], [-11.47, 0.726, 10.01], [-3.875, -2.178, 10.01], [-7.807, -0.726, 10.495], [-7.807, -3.63, 10.495], [-7.807, 2.178, 10.495], [-7.807, 5.082, 10.495], [-11.228, -2.181, 11.739], [-3.629, 0.728, 11.736], [-11.224, 0.724, 11.734], [-3.635, -2.179, 11.737], [-7.604, -0.718, 12.205], [-7.609, -3.63, 12.203], [-7.614, 2.178, 12.217], [-7.602, 5.079, 12.202], [-10.407, -0.729, 12.235], [-10.405, -3.629, 12.24], [-10.409, 2.178, 12.236], [-2.812, -0.728, 12.23], [-5.207, 3.624, 12.444], [-5.203, 0.732, 12.434], [-12.8, 0.727, 12.424], [-5.208, -2.178, 12.441], [-13.625, -0.723, 12.885], [-6.042, 2.173, 12.904], [-6.038, -3.635, 12.884], [-6.032, -0.718, 12.89], [-8.985, -0.727, 13.26], [-8.985, -3.628, 13.264], [-9.0, 2.173, 13.273], [-1.389, -0.734, 13.249], [-8.975, -2.17, 14.226], [-1.405, 0.71, 14.21], [-9.03, 0.716, 14.236], [-9.012, 3.636, 14.233], [-13.824, -0.712, 14.587], [-6.261, 2.165, 14.617], [-6.27, -3.642, 14.588], [-6.232, -0.706, 14.591], [-6.185, 3.641, 15.524], [-6.244, 0.717, 15.584], [-6.199, -5.078, 15.544], [-6.183, -2.176, 15.508], [-8.986, -2.188, 15.987], [-1.443, 0.721, 15.955], [-9.053, 0.721, 15.996], [-9.023, 3.642, 15.986], [-9.858, -0.761, 16.515], [-9.865, -3.639, 16.328], [-9.856, 2.194, 16.431], [-2.288, -0.706, 16.5], [-4.618, 3.626, 16.218], [-4.715, 0.709, 16.427], [-12.245, 0.747, 16.317], [-4.608, -2.191, 16.187], [-7.42, -2.174, 16.662], [-7.486, -5.126, 16.697], [-7.522, 0.72, 16.686], [-7.452, 3.706, 16.679], [-11.549, -0.729, 16.911], [-3.904, 2.192, 16.856], [-11.512, 2.198, 16.938], [-3.975, -0.788, 16.958], [-2.36, -0.336, 18.806], [-5.123, 0.141, 18.866], [-6.897, -1.94, 18.669], [-0.775, 1.741, 18.895], [-6.246, 2.68, 18.966], [-7.741, 0.552, 18.745], [-9.53, -1.443, 18.881], [-3.549, 2.262, 19.063], [-8.892, 3.011, 18.959], [-10.577, 0.996, 19.001], [-4.63, 4.708, 19.032], [-4.093, -2.363, 18.943], [-13.311, 1.358, 18.963], [-7.259, 5.081, 18.247], [-0.968, 0.258, 21.062], [-3.657, 0.646, 21.096], [-5.38, -1.352, 21.047], [-6.936, -3.454, 21.058], [-4.803, 3.154, 21.158], [-6.421, 1.105, 21.093], [-8.014, -0.96, 21.03], [-1.982, 2.755, 21.062], [-7.514, 3.618, 21.068], [-9.077, 1.49, 21.103], [-10.74, -0.572, 21.138], [-10.193, 3.986, 21.091], [-11.848, 1.922, 21.125], [-5.91, 5.664, 21.122], [0.485, 0.794, 23.245], [-2.228, 1.209, 23.245], [-3.855, -0.865, 23.245], [-5.483, -2.939, 23.245], [-3.313, 3.698, 23.245], [-4.94, 1.624, 23.245], [-6.568, -0.45, 23.245], [-8.195, -2.524, 23.245], [-6.025, 4.113, 23.245], [-7.653, 2.039, 23.245], [-9.28, -0.035, 23.245], [-8.738, 4.528, 23.245], [-10.365, 2.454, 23.245], [-11.993, 0.38, 23.245], [-2.408, -0.312, 25.433], [-5.121, 0.103, 25.433], [-6.749, -1.971, 25.433], [-0.781, 1.762, 25.433], [-6.206, 2.592, 25.433], [-7.834, 0.518, 25.433], [-9.461, -1.556, 25.433], [-3.494, 2.177, 25.433], [-8.919, 3.007, 25.433], [-10.546, 0.933, 25.433], [-4.579, 4.667, 25.433], [-4.036, -2.386, 25.433], [-13.259, 1.348, 25.433], [-7.291, 5.081, 25.433]]}, "structure_relaxed_by_DFT": {"cell_angstrom": [[-7.595, 5.808, 0.0], [-7.595, -5.808, 0.0], [0.0, 0.0, 30.933]], "elements": ["Si", "Si", "Si", "Si", "N", "N", "N", "N", "N", "N", "N", "N", "N", "N", "N", "N", "Si", "Si", "Si", "Si", "Si", "Si", "Si", "Si", "N", "N", "N", "N", "N", "N", "N", "N", "Si", "Si", "Si", "Si", "Si", "Si", "Si", "Si", "N", "N", "N", "N", "N", "N", "N", "N", "N", "N", "N", "N", "Si", "Si", "Si", "Si", "Si", "Si", "Si", "Si", "N", "N", "N", "N", "N", "N", "N", "N", "N", "N", "N", "N", "Si", "Si", "Si", "Si", "Si", "Si", "Si", "Si", "N", "N", "N", "N", "N", "N", "N", "N", "Si", "Si", "Si", "Si", "Si", "Si", "Si", "Si", "N", "N", "N", "N", "N", "N", "N", "N", "N", "N", "N", "N", "Si", "Si", "Si", "Si", "Rh", "Rh", "Rh", "Rh", "Rh", "Rh", "Rh", "Rh", "Rh", "Rh", "Rh", "Rh", "Rh", "Rh", "Rh", "Rh", "Rh", "Rh", "Rh", "Rh", "Rh", "Rh", "Rh", "Rh", "Rh", "Rh", "Rh", "Rh", "Rh", "Rh", "Rh", "Rh", "Rh", "Rh", "Rh", "Rh", "Rh", "Rh", "Rh", "Rh", "Rh", "Rh", "Rh", "Rh", "Rh", "Rh", "Rh", "Rh", "Rh", "Rh", "Rh", "Rh", "Rh", "Rh", "Rh", "Rh"], "positions_angstrom": [[-6.897, 3.63, 6.013], [-6.897, 0.726, 6.013], [-6.897, -5.082, 6.013], [-6.897, -2.178, 6.013], [-10.948, -0.727, 5.623], [-3.353, 2.177, 5.623], [-10.948, 2.177, 5.623], [-3.353, -0.727, 5.623], [-13.818, -0.726, 5.5], [-6.223, 2.178, 5.5], [-6.223, -3.63, 5.5], [-6.223, -0.726, 5.5], [-8.542, -2.178, 6.26], [-8.542, -5.082, 6.26], [-8.542, 0.726, 6.26], [-8.542, 3.63, 6.26], [-9.547, -0.726, 6.452], [-9.547, -3.63, 6.452], [-9.547, 2.178, 6.452], [-1.952, -0.726, 6.452], [-12.309, -0.726, 6.474], [-4.714, 2.178, 6.474], [-12.309, 2.178, 6.474], [-4.714, -0.726, 6.474], [-5.263, 3.63, 7.446], [-5.263, 0.726, 7.446], [-12.858, 0.726, 7.446], [-5.263, -2.178, 7.446], [-9.944, -0.726, 8.165], [-9.944, -3.63, 8.165], [-9.944, 2.178, 8.165], [-2.349, -0.726, 8.165], [-10.021, -2.178, 9.063], [-2.426, 0.726, 9.063], [-10.021, 0.726, 9.063], [-10.021, 3.63, 9.063], [-5.419, 3.63, 9.233], [-5.419, 0.726, 9.233], [-13.014, 0.726, 9.233], [-5.419, -2.178, 9.233], [-13.874, -0.726, 9.655], [-6.279, 2.178, 9.655], [-6.279, -3.63, 9.655], [-6.279, -0.726, 9.655], [-8.632, -2.178, 10.09], [-1.037, 0.726, 10.09], [-8.632, 0.726, 10.09], [-8.632, 3.63, 10.09], [-11.47, -2.178, 10.01], [-3.875, 0.726, 10.01], [-11.47, 0.726, 10.01], [-3.875, -2.178, 10.01], [-7.807, -0.726, 10.495], [-7.807, -3.63, 10.495], [-7.807, 2.178, 10.495], [-7.807, 5.082, 10.495], [-11.223, -2.188, 11.736], [-3.624, 0.72, 11.735], [-11.22, 0.718, 11.734], [-3.63, -2.186, 11.736], [-7.603, -0.723, 12.204], [-7.608, -3.636, 12.198], [-7.614, 2.169, 12.217], [-7.6, 5.068, 12.197], [-10.401, -0.736, 12.229], [-10.4, -3.636, 12.234], [-10.405, 2.172, 12.238], [-2.805, -0.737, 12.228], [-5.208, 3.612, 12.423], [-5.204, 0.722, 12.414], [-12.803, 0.716, 12.403], [-5.21, -2.186, 12.417], [-13.621, -0.736, 12.871], [-6.037, 2.162, 12.894], [-6.036, -3.643, 12.868], [-6.028, -0.727, 12.881], [-8.983, -0.734, 13.258], [-8.982, -3.636, 13.26], [-8.996, 2.165, 13.278], [-1.381, -0.744, 13.247], [-8.98, -2.177, 14.218], [-1.401, 0.701, 14.197], [-9.037, 0.704, 14.239], [-8.998, 3.628, 14.237], [-13.829, -0.733, 14.563], [-6.25, 2.146, 14.603], [-6.275, -3.652, 14.561], [-6.223, -0.718, 14.577], [-6.157, 3.625, 15.505], [-6.224, 0.701, 15.572], [-6.173, -5.092, 15.508], [-6.156, -2.194, 15.489], [-8.958, -2.206, 15.976], [-1.411, 0.706, 15.941], [-9.027, 0.708, 15.997], [-8.986, 3.628, 15.993], [-9.816, -0.782, 16.552], [-9.828, -3.657, 16.326], [-9.816, 2.183, 16.453], [-2.253, -0.718, 16.5], [-4.568, 3.612, 16.142], [-4.692, 0.684, 16.421], [-12.189, 0.73, 16.21], [-4.564, -2.217, 16.125], [-7.388, -2.187, 16.653], [-7.449, -5.144, 16.671], [-7.493, 0.717, 16.682], [-7.405, 3.691, 16.698], [-11.541, -0.742, 16.886], [-3.882, 2.184, 16.842], [-11.5, 2.175, 16.931], [-3.952, -0.83, 16.956], [-2.35, -0.324, 18.78], [-5.13, 0.182, 18.811], [-6.894, -1.941, 18.67], [-0.8, 1.772, 18.877], [-6.26, 2.701, 18.888], [-7.746, 0.565, 18.747], [-9.521, -1.404, 18.81], [-3.549, 2.279, 19.041], [-8.922, 3.024, 18.91], [-10.622, 1.027, 18.954], [-4.625, 4.738, 19.001], [-4.09, -2.324, 18.921], [-13.311, 1.404, 18.913], [-7.263, 5.11, 18.276], [-0.983, 0.285, 21.017], [-3.68, 0.665, 21.051], [-5.379, -1.342, 21.01], [-6.956, -3.435, 21.026], [-4.816, 3.177, 21.101], [-6.418, 1.132, 21.032], [-8.033, -0.936, 20.979], [-2.009, 2.791, 21.028], [-7.513, 3.634, 21.019], [-9.09, 1.512, 21.052], [-10.755, -0.55, 21.09], [-10.2, 3.997, 21.05], [-11.852, 1.927, 21.082], [-5.916, 5.689, 21.068], [0.48, 0.808, 23.183], [-2.233, 1.223, 23.183], [-3.86, -0.851, 23.183], [-5.488, -2.926, 23.183], [-3.318, 3.712, 23.183], [-4.945, 1.638, 23.183], [-6.573, -0.436, 23.183], [-8.2, -2.511, 23.183], [-6.03, 4.127, 23.183], [-7.658, 2.053, 23.183], [-9.285, -0.022, 23.183], [-8.743, 4.542, 23.183], [-10.37, 2.468, 23.183], [-11.998, 0.393, 23.183], [-2.414, -0.298, 25.371], [-5.126, 0.117, 25.371], [-6.754, -1.958, 25.371], [-0.786, 1.776, 25.371], [-6.211, 2.606, 25.371], [-7.839, 0.532, 25.371], [-9.466, -1.543, 25.371], [-3.499, 2.191, 25.371], [-8.924, 3.021, 25.371], [-10.551, 0.946, 25.371], [-4.584, 4.68, 25.371], [-4.041, -2.372, 25.371], [-13.264, 1.361, 25.371], [-7.296, 5.095, 25.371]]}, "notes_on_the_results": {"warnings": ["The ceramic's top, from which the height is taken, is at its highest Si, and 0.27 Å above the bare face's. Of the atoms in its outer 1 Å, 8 of 12 Si have risen by 0.12 to 0.83 Å, 4 of 12 N have risen by 0.30 to 0.43 Å, 4 of 12 Si have sunk by 0.14 to 0.23 Å and 4 of 12 N have sunk by 0.27 to 0.57 Å. The rest have kept their heights within 0.1 Å."]}, "run_times": ["search of a film's placings with PET-MAD (168 atoms): 134 s on 16 vCPUs (AMD EPYC).", "r²SCAN+rVV10 relaxation of a slab, 6 runs (56 to 168 atoms): 54 to 1,259 s each on 16 vCPUs (AMD EPYC, Intel Xeon).", "r²SCAN+rVV10 levels of a slab (168 atoms): 127 s on 16 vCPUs (AMD EPYC)."]}